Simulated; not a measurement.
{"formula": "Ni2RhSb", "space_group": "P4/mmm", "property": "plasma frequency and Fermi velocity", "method": {"name": "r²SCAN", "program": "The DFT code and BoltzTraP2 26.3.1", "known_error": "In our tests on 28 metals, its plasma frequencies missed the measured ones by 13% in the median and were mostly too high, most of all in the magnets Fe and FeSn, at 1.7 and 2.6 times the measured."}, "notes": ["BoltzTraP2 interpolated the bands from 810 irreducible k-points. The sums over the Fermi surface are at 300 K, without spin–orbit coupling. The plasma frequency is Drude's, unscreened. All electrons are taken to have one mean free path λ, which isn't calculated. Correlations that make electrons heavier are left out."], "structure": {"cell": {"a": 3.792, "c": 3.75}, "sites": [["Ni", "2e", 0, 0.5, 0.5], ["Rh", "1a", 0, 0, 0], ["Sb", "1c", 0.5, 0.5, 0]], "relaxed_in": "r²SCAN", "starting_structure": "a calculated one from the Alexandria database"}, "values": {"plasma_frequency_eV": 2.9, "rms_fermi_velocity_1e5_m_per_s": 2.96, "resistivity_times_mean_free_path_1e-16_ohm_m2": 18.2, "lowest_plasma_frequency_eV": 2.42, "highest_plasma_frequency_eV": 3.11, "resistivity_times_mean_free_path_along_best_axis_1e-16_ohm_m2": 16.3, "resistivity_times_mean_free_path_along_worst_axis_1e-16_ohm_m2": 23.3}, "ground_state": {"method": "r²SCAN", "program": "dft", "energy_above_hull_meV_per_atom": 91, "magnetic_order": "none"}, "notes_on_the_results": {"notes": ["The plasma frequency is 3.11 eV in the ab plane and 2.42 along c, with a root mean square of 2.90. On their own k-mesh, these sums have 0.49 states per eV and atom at the Fermi level.", "The resistivity times λ is 16.3 × 10⁻¹⁶ Ω m² in the ab plane and 23.3 along c, with a harmonic mean of 18.2."]}, "run_times": {"this_property": ["r²SCAN single point with band energies, 5 runs (4 atoms, 864 k-points): from 8 s (bands at 135 k-points) to 15 s (bands at 810 k-points) on 4 vCPUs (AMD EPYC), summing to 59 s.", "BoltzTraP2, band interpolation and Boltzmann transport, 3 runs (4 atoms): from 6 s (4 bands, 135 irreducible k-points) to 10 s (5 bands, 810 irreducible k-points) on 4 vCPUs (AMD EPYC), summing to 22 s.", "Together these used 5.4 vCPU-minutes."]}}